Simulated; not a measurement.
{"formula": "Sr2AgGe3", "space_group": "Fmmm", "property": "optical response and colour of a metal", "method": {"name": "r²SCAN", "program": "dft", "known_error": "In our tests on 21 metals, its reflectance near 633 nm missed the measured one by 4 percentage points in the median, but by 19 to 28 in copper, TiN and AuAl₂, and in an earlier test by 38 in VN."}, "notes": ["The spectrum is that of independent particles, without local fields or spin–orbit coupling. The free electrons' damping isn't calculated, but taken as 0.1 eV. The transitions between bands are smeared by 0.1 eV, and their lifetimes, which would smooth peaks and dips, are left out.", "A reflectance is a flat surface's at normal incidence, and the colour is that of its mirror reflection in daylight. They and ε are means over polarisations. The film is free-standing and has that mean ε, and the sunlight is AM1.5G. The sphere is far smaller than the wavelength, and a value for a range is a mean over photon energy.", "The lowest plasmon is taken as the first energy at which ε₁ rises through zero with an ε₂ under 2, or under 5 if that zero is sharp. The strongest peak of energy loss can lie far higher. Over 8 eV ε₁ often grazes zero, so the plasmon can be many eV wide, and another zero could have counted. Its energy hasn't been tested against measurement."], "values": {"unscreened_plasma_energy_of_free_electrons_eV": 1.64, "least_unscreened_plasma_energy_over_polarisations_eV": 1.31, "polarisation_of_plasmon_and_onset": "along a", "lowest_plasmon_eV": 12.41, "interband_onset_eV": null, "reflectance_percent": {"450 nm": 46, "550 nm": 44, "633 nm": 41, "650 nm": 40}, "permittivity_at_633_nm": {"ε1": 12, "ε2": 16}, "interband_ε2": {"0.5 eV": 12, "0.75 eV": 16, "1 eV": 17, "1.25 eV": 16, "1.5 eV": 11, "2 eV": 16, "3 eV": 12, "5 eV": 7.2}, "colour_CIELAB": {"L*": 72, "a*": -2, "b*": -2, "C*": 2}, "sunlight_absorbed_by_an_opaque_piece_percent": 57, "daylight_through_a_10_nm_film_percent": 25, "width_of_hyperbolic_range_eV": 0.0, "absorption_of_a_small_sphere_in_water_um2_per_um3": {"400 to 700 nm": 12, "700 to 1350 nm": 5.6}, "mean_interband_ε2_from_800_to_2500_nm": 15}, "structure": {"cell": {"a": 8.702, "b": 9.263, "c": 15.034}, "sites": [["Sr", "8f", 0.25, 0.25, 0.25], ["Sr", "8h", 0, 0.246, 0], ["Ag", "8i", 0, 0, 0.3337], ["Ge", "8i", 0, 0, 0.164], ["Ge", "16n", 0.2471, 0, 0.0819]], "relaxed_in": "r²SCAN", "starting_structure": "a calculated one, made by putting other elements into a structure from the Materials Project or the Crystallography Open Database and relaxing it with the learned potential PET-OMat"}, "ground_state": {"method": "r²SCAN", "program": "dft", "energy_above_hull_meV_per_atom": 0, "magnetic_order": "none"}, "notes_on_the_results": {"notes": ["The free electrons' plasma energy is 1.64 eV (2.0 along a, 1.3 along b and 1.6 along c). The plasmon is given for light polarised along a, where the crystal conducts best. That polarisation's ε₁ first rises through zero at 0.37 eV, but with an ε₂ of 15 that is too damped to count as a plasmon. The lowest zero that is sharp, or has little loss, is the plasmon at 12.41 eV.", "Up to 8 eV, the mean ε₂ of the transitions between bands has local peaks of 19 at 0.9 eV and 18 at 2.2 eV. For light polarised along a, the ε₂ of the transitions between bands is already over 1 at 0.3 eV, the lowest energy that is looked at, so no onset is given. A clear window, in which it stays under 1 just above the plasmon, is looked for only where the plasmon lies under 5 eV.", "At 633 nm, by axis, ε is 14 + 22i along a, 5.5 + 4.3i along b and 18 + 21i along c. Depending on the polarisation, it reflects 50% along a, 23% along b and 50% along c, a contrast of 27 points.", "The absorption of a small sphere of it in water has no strong, clear peak between 0.5 and 5 eV, but rises to 64 μm² per μm³ by 5 eV. The sphere's plasmon needs ε₁ near −3.5 and a small ε₂.", "From 2.66 eV to 6.50 eV, ε₁ is negative for one polarisation and positive for another, and that is the widest of several such stretches. But to count as hyperbolic it has to be larger in size than ε₂ in both, and no such range is 0.05 eV wide. Within that stretch it comes nearest at 4.92 eV, where ε is −3.5 + 8.0i along a, 2.7 + 7.0i along b and −4.8 + 7.2i along c."]}, "run_times": {"this_property": ["r²SCAN single point with independent-particle optics (12 atoms, 200 k-points, 100-point k-mesh for the optics, 186 bands, k·p interpolation between the k-points): 3.1 min on 4 vCPUs (AMD EPYC)."]}}